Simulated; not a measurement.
{"formula": "HgCr2Se3S", "space_group": "Imm2", "property": "magnetic ordering temperature, exchange couplings and magnons", "method": {"name": "r²SCAN fit to collinear orders' energies, with a classical Monte Carlo", "program": "The DFT code and UppASD 6.0.2", "known_error": "On insulators in our tests, it came within a quarter of the measured ordering temperature for 8 of 17, and was mostly too high."}, "notes": ["The couplings are from the energies of collinear orders, with the relaxed crystal held. 20 runs were made, in cells of up to 28 atoms. The k-meshes have 64 to 125 points.", "The Curie–Weiss temperature is much rougher than an ordering temperature, and can have the wrong sign where couplings compete.", "A coupling's neighbours are the number of such pairs that an atom of its first site has, on average.", "With the same couplings, quantum spins S would have mean-field and Curie–Weiss temperatures (S + 1)/S times as large as these classical ones.", "For Cr, Mn, Fe and Ni, r²SCAN's couplings are about 1.2 to 2.2 times too strong (judging by Alaei et al., arXiv:2504.15764). Classical spins order too low, which partly hides that in the temperature.", "An element's sites are numbered as they come in the structure.", "The values leave out spin–orbit coupling.", "The remaining notes are on the crystal's structure and ground state.", "r²SCAN can choose the wrong magnetic order, or give one to a crystal that really has none."], "caution": "The crystal's structure or ground state is in some doubt; see the notes after the results.", "structure": {"cell": {"a": 7.576, "b": 7.541, "c": 10.701}, "sites": [["Hg", "2a", 0, 0, 0], ["Hg", "2b", 0, 0.5, 0.2237], ["Cr", "4c", 0.2517, 0, 0.3507], ["Cr", "4d", 0, 0.2571, 0.6051], ["Se", "4c", 0.2169, 0, 0.5866], ["Se", "4d", 0, 0.2219, 0.3676], ["Se", "4d", 0, 0.2749, 0.8426], ["S", "4c", 0.2869, 0, 0.1239]], "relaxed_in": "r²SCAN", "starting_structure": "a calculated one from the Materials Project"}, "values": {"curie_temperature_K": 182, "mean_field_temperature_K": 309, "curie_weiss_temperature_K": 309, "model_keeps_the_order": true, "magnon_bandwidth_meV": 88, "spin_wave_stiffness_meV_Å2": 95, "exchange_stiffness_pJ_per_m": 1.5, "mean_spins_with_what_they_induce_μB": {"Cr1": 3.0, "Cr2": 3.0}, "chief_couplings": [{"pair": "Cr2–Cr2", "distance_Å": 3.66, "neighbours": 1, "J_meV": 8.7}, {"pair": "Cr2–Cr2", "distance_Å": 3.88, "neighbours": 1, "J_meV": 16.5}, {"pair": "Cr1–Cr2", "distance_Å": 3.72, "neighbours": 2, "J_meV": 11.9}, {"pair": "Cr1–Cr2", "distance_Å": 3.85, "neighbours": 2, "J_meV": 15.3}, {"pair": "Cr1–Cr1", "distance_Å": 3.76, "neighbours": 1, "J_meV": 20.3}, {"pair": "Cr1–Cr1", "distance_Å": 3.81, "neighbours": 1, "J_meV": 18.8}, {"pair": "Cr1–Cr1", "distance_Å": 6.55, "neighbours": 4, "J_meV": -3.4}]}, "ground_state": {"method": "r²SCAN", "program": "dft", "energy_above_hull_meV_per_atom": 9, "magnetic_order": "ferromagnetic"}, "notes_on_the_results": {"notes": ["They are fitted to E = −Σ J e·e over pairs of unit vectors, so a positive J favours parallel spins. There are 12 couplings, out to 6.6 Å, which take in those of longer bonds. Of the couplings, 5 are too small to tell from none, and taken as none. The fit misses the energies by 2.0 meV per spin, where those energies span 57 meV per spin. With only 7 of the couplings it misses by 2.6, so the others may be standing in for something else, and the results are rough. In this method it is a metal, whose couplings can reach much further than these cells show, so the fit is rougher than an insulator's.", "All of one atom's couplings add up to: Cr1 +80.0, Cr2 +79.5 meV.", "In the model this order is stable against every small turn, so no spiral, canting or other order lies lower.", "The magnons are from linear spin-wave theory without anisotropy. Their stiffness is the geometric mean of three principal values that run from 63 to 160 meV Å². The higher magnons would be broadened by the electrons' spin flips.", "The remaining notes are on the crystal's structure and ground state.", "The gap depends on the magnetic order: on the k-points of the final runs in r²SCAN, an order with opposed spins at +11.5 meV per Cr has a gap of about 0.8 eV, where the given order has none.", "Calculated moments can open a gap as narrow as this crystal's in one that is really a metal, as r²SCAN's do in TaSe₂, though a real gap may also be wider."]}, "run_times": {"this_property": ["r²SCAN single point, 20 runs (spin-polarised): from 13 s (14 atoms, 5×5×5 k-mesh) to 62 s (28 atoms, 72 k-points) on 16 vCPUs (Intel Xeon), summing to 13 min.", "UppASD, classical Heisenberg Monte Carlo temperature scan with the model's ground state and spin waves (4 spins and 16 couplings per cell, supercells of some thousands of spins): 17 s on 16 vCPUs (AMD EPYC).", "Together these used 3.6 vCPU-hours."]}}